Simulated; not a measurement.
{"formula": "CsPbBr3", "space_group": "Pnma", "property": "the electronic and static permittivities, Born charges and optical vibrations at Γ", "method": {"name": "the dielectric response, starting from the crystal as relaxed in PBEsol", "program": "our DFT code", "run_in": "PBEsol", "as_run": ["Our DFT code calculated the response to a field and the vibrations at Γ by perturbation theory in PBEsol, for the relaxed crystal."], "by_quantity": ["birefringence: PBEsol, of the electrons alone, at long wavelengths; in size", "refractive index: PBEsol, of the electrons alone, at long wavelengths"], "in_general": "Perturbation theory gives the electronic permittivity and, except in most magnets, the Born charges. Where it can't take the ground state's functional, another stands in. Harmonic vibrations give the ions' part. Against measurements, r²SCAN's electronic permittivity was typically 5% off (HSE06's 2%), at worst 31% high or 66% low, and the top frequency 3%. Across 120 crystals, r²SCAN's static permittivity was typically 4% off below 20, and 21% above. Our DFT code gives the electrons' response and force constants. A repeat uses VASP. Our own scripts take slopes where runs give only forces or Berry phases, impose symmetry and sum rules, find the modes, and apply Gonze and Lee's formulas."}, "notes": ["Our DFT code calculated the response to a field and the vibrations at Γ by perturbation theory in PBEsol, for the relaxed crystal."], "caution": "Some of these results are doubtful; see the notes after them.", "values": {"electronic_permittivity": 4.58, "static_permittivity": 18.7, "refractive_index": 2.139, "birefringence": 0.048, "lowest_optical_vibration_at_Γ_in_cm⁻¹": 19, "highest_vibration_at_Γ_without_the_longitudinal_shift_in_cm⁻¹": 151, "highest_vibration_at_Γ_with_the_longitudinal_shift_in_cm⁻¹": 151}, "structure": {"cell": {"a": 8.388, "b": 11.628, "c": 7.991}, "sites": [["Cs", "4c", 0.0671, 0.25, 0.4786], ["Pb", "4a", 0, 0, 0], ["Br", "4c", 0.4874, 0.25, 0.5765], ["Br", "8d", 0.2027, 0.5395, 0.6984]], "relaxed_in": "PBEsol", "starting_structure": "a measured one from the Crystallography Open Database"}, "notes_on_the_results": {"notes": ["Electronic permittivity ε∞, with the ions held: 4.61 along a, 4.66 along b and 4.46 along c, with a mean of 4.58. Well below the gap and above the vibrations, the mean gives a refractive index of 2.139, and the birefringence is 0.048.", "Born charges in e, as means over directions: Cs +1.29, Pb +4.01, Br1 −1.79 (principal values −3.85, −0.82 and −0.69), Br2 −1.76 (principal values −3.71, −0.78 and −0.78).", "Static permittivity, with the ions free and the cell held: 19.4 along a, 18.8 along b and 17.8 along c, with a mean of 18.7. Of the 14.1 that the ions add to the mean, 3.27 comes from the vibration at 77 cm⁻¹ (kinetic energy 81% Br and 19% Pb), 2.82 from that at 80 cm⁻¹ (75% Br and 25% Pb) and 2.28 from that at 76 cm⁻¹ (78% Br and 20% Pb). The lowest vibration that adds 0.1 or more is at 25 cm⁻¹ (63% Pb and 37% Br), and adds 0.16. The polar vibrations' mean frequency, weighted by what each adds and taken over inverse squares, is 61 cm⁻¹.", "Optical vibrations at Γ, without the longitudinal shift, run from 19 to 151 cm⁻¹, and number 57. The lowest one's kinetic energy is 43% Br, 36% Pb and 21% Cs, and the highest one's 100% Br. With the field that a long polar wave brings, the polar vibrations reach 149 cm⁻¹ at most, so the highest frequency is still the 151 of one that isn't polar.", "The lowest frequency is too near zero to tell whether the crystal would distort, since for such a vibration a real one under 20 cm⁻¹ can't be told from an imaginary one."], "on_the_method": {"caveats": ["The lowest frequency is too near zero to tell whether the crystal would distort, since for such a vibration a real one under 20 cm⁻¹ can't be told from an imaginary one."]}}, "run_times": {"this_calculation": ["Our DFT code, PBEsol DFPT Γ-point phonons, permittivity and Born charges with their ground state (20 atoms, 24 k-points, 800-point k-mesh for the field's response in a reduced basis): 6.8 min on 16 vCPUs (AMD EPYC)."]}}